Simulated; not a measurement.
{"formula": "Ru2AlGe", "space_group": "P4/mmm", "property": "relaxed structure and formation energy", "method": {"name": "r²SCAN", "program": "dft", "known_error": "On alloys and other crystals with few anions or none in our tests, it missed measured formation enthalpies by 0.05 eV per atom and volumes by 1.5% on average. Its competing phases and elements may have used any of our builds. Put on one zero, their energies agreed within 0.13 meV per atom in nine of ten, but about one magnetic run in fifty ended in another state."}, "notes": ["A learned potential took the relaxation's first steps, and DFT finished it. No distortion of lower symmetry was looked for, except any that an order of spins or orbitals brings, so the crystal may be unstable against one.", "The hull is built from a list of measured and predicted phases of these elements, in the same method. Most of those were relaxed by a learned potential and then loosely by DFT, which in a few left the potential's cell as it was.", "In our tests the cohesive energies of 22 transition metals missed by 0.4 eV per atom on average, and a compound carries its elements' errors in proportion.", "The states at the Fermi level are averaged over about 0.1 eV.", "The formation energy is relative to hcp Ru, fcc Al and diamond Ge."], "values": {"formation_energy_eV_per_atom": -0.503, "energy_above_hull_meV_per_atom": 15, "cohesive_energy_eV_per_atom": 5.52, "band_gap_eV": 0.0, "states_at_fermi_level_per_eV_per_atom": 0.48, "unenhanced_sommerfeld_coefficient_mJ_per_K2_per_mol_of_atoms": 1.13, "density_g_per_cm3": 9.38, "volume_Å3_per_atom": 13.35, "magnetic_order": "none", "dimensions_of_bonding": 3, "is_polar": false, "nearest_neighbours_Å": {"Ru–Ge": 2.57, "Ru–Al": 2.61}, "neighbours": {"Ru": "4 Ge at 2.57 Å, 4 Al at 2.61 Å and 6 Ru (1 at 2.91, 4 at 2.99 and 1 at 3.06 Å)", "Al": "8 Ru at 2.61 Å, 2 Ge at 2.98 Å and 4 Al at 2.99 Å", "Ge": "8 Ru at 2.57 Å, 2 Al at 2.98 Å and 4 Ge at 2.99 Å"}, "lowest_mixture_of_other_formulas": [{"formula": "Ru3Al2Ge", "space_group": "Cmmm", "share_of_atoms": 0.75, "formation_energy_eV_per_atom": -0.599, "structure_is_from": "Alexandria"}, {"formula": "Ru2Ge3", "space_group": "Pbcn", "share_of_atoms": 0.208, "formation_energy_eV_per_atom": -0.326, "structure_is_from": "the Materials Project"}, {"formula": "Ru", "share_of_atoms": 0.042}], "energy_above_that_mixture_meV_per_atom": 15}, "structure": {"cell": {"a": 2.992, "c": 5.965}, "sites": [["Ru", "2g", 0, 0, 0.2565], ["Al", "1c", 0.5, 0.5, 0], ["Ge", "1d", 0.5, 0.5, 0.5]], "relaxed_in": "r²SCAN", "before_relaxation": {"source": "a calculated one from the Open Quantum Materials Database", "space_group": "P4/mmm", "cell": {"a": 3.016, "c": 6.019}, "sites": [["Ru", "2g", 0, 0, 0.2553], ["Al", "1c", 0.5, 0.5, 0], ["Ge", "1d", 0.5, 0.5, 0.5]]}}, "notes_on_the_results": {"notes": ["Another structure of this formula, one from the Materials Project in space group Fm-3m, lies 5 meV per atom below the crystal. That structure has a formation energy of −0.508 eV per atom and 13.3 Å³ per atom, and is listed with 4 atoms in its primitive cell. On its own mesh of k-points, that structure's gap is zero in r²SCAN.", "No lower state came from starting with parallel spins."]}, "run_times": {"relaxation_and_ground_state": ["The learned potential PET-MAD, first guess at the structure, which DFT may not use (4 atoms): 16 s on 4 vCPUs (AMD EPYC).", "r²SCAN single point, 4 runs (4 atoms): from 5 s to 11 s (both of those: 576 k-points, spin-polarised, light settings) on 4 vCPUs, summing to 29 s.", "r²SCAN relaxation (4 atoms, 810 k-points, 4 steps): 11 s on 4 vCPUs (Intel Xeon).", "r²SCAN relaxation (4 atoms, 3,872 k-points, 7 steps): 8 s on 16 vCPUs (AMD EPYC).", "r²SCAN single point with band energies (4 atoms, 810 k-points, bands at 364 k-points): 14 s on 4 vCPUs (Intel Xeon).", "Together these used 6.8 vCPU-minutes."]}}